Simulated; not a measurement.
{"formula": "ZnTe", "space_group": "F-43m", "property": "refractive index and optical absorption", "method": {"name": "r²SCAN with spin–orbit coupling, by independent particles, with the shift that would give HSE06's gap without the coupling, and without excitons, local fields or phonons", "program": "dft", "known_error": "In our tests it missed 15 measured gaps of compounds of Tl, Pb or Bi by 0.4 eV on average, mostly too low, and eight refractive indices were 4% too high."}, "notes": ["Each transition is smeared by 0.1 eV, which limits how well an onset is placed.", "The onsets share the error of HSE06's gap. In our tests on 150 semiconductors to which it gave 1 to 4 eV, HSE06 missed the measured gap by 0.3 eV on average, and was up to about 1 eV too narrow in ionic ones.", "The remaining notes are on the crystal's structure and ground state.", "The gap in r²SCAN+rVV10 is typically 20 to 30% too narrow, by our tests.", "With spin–orbit coupling a gap in r²SCAN+rVV10 is usually too narrow, so it needn't be nearer the real one than the gap without."], "caution": "Some of these results are doubtful; see the notes after them.", "structure": {"cell": {"a": 6.082}, "sites": [["Zn", "4a", 0, 0, 0], ["Te", "4c", 0.25, 0.25, 0.25]], "relaxed_in": "r²SCAN+rVV10", "starting_structure": "a calculated one from the Materials Project"}, "values": {"refractive_index_at_long_wavelengths": 2.73, "electronic_permittivity": 7.45, "refractive_index_at_589_nm": 3.06, "abbe_number": null, "onset_of_direct_absorption_at_1_per_μm_eV": 2.14, "onset_above_band_gap_eV": 0.09, "onset_of_direct_absorption_at_10_per_μm_eV": 3.18, "direct_absorption_at_589_nm_per_μm": 0.67, "efficiency_of_an_ideal_solar_cell_0.5_μm_thick_by_direct_absorption_percent": 18.7}, "measured": ["The measured band gap is 2.39 eV, at 2 K, taken here to be of the form with space group F-43m (quoted by Camargo-Martínez and Baquero, arXiv:1206.3780, 2012).", "The measured electronic permittivity is 7.28, at 300 K, from the refractive index (quoted by Li, Journal of Physical and Chemical Reference Data, 1984).", "The measured refractive index is 2.719, for light of 2,000 nm, at 293 K, by a fit to measured indices (assessed by Li, Journal of Physical and Chemical Reference Data, 1984).", "A measured gap includes the effects of vibrations and of spin–orbit coupling, which usually narrow it, and an optical one is lower again by the exciton's binding. Where the gap is indirect, a value that isn't said to be direct or indirect may be the lowest direct gap.", "An index that is measured with visible or near-infrared light lies above its long-wavelength limit, and the more so the nearer the light is to the gap.", "Measured: electronic permittivity 7.28 (sphalerite).", "Measured: electronic permittivity 7.28 (300 K).", "Measured: refractive index 2.91 (cubic (-43m), at 700 nm).", "Measured: refractive index 2.99 (cubic, at 633 nm).", "Measured: refractive index 2.72 (zincblende, at 2870 nm)."], "ground_state": {"method": "r²SCAN+rVV10", "program": "dft", "energy_above_hull_meV_per_atom": 0, "magnetic_order": "none"}, "notes_on_the_results": {"notes": ["Every transition is moved up by 0.46 eV, which without the coupling would make the least direct gap 2.32 eV, as in HSE06. The coupling narrows r²SCAN's least direct gap by 0.27 eV, to 1.60 eV, which the shift makes 2.05 eV. It narrows r²SCAN's band gap by 0.27 eV, and the same change turns the 2.32 eV in HSE06 into 2.05 eV.", "The absorption at 589 nm is rough: near that height above the edge, a sum on this k-mesh without the coupling is up to 20% off the converged absorption. The absorption that is given below without the coupling is the converged one.", "Up to 9 eV, the mean ε₂, smoothed, has a peak of 21 at 5.3 eV.", "Light of 589 nm lies above the direct gap, so the index there is the real part of a complex one, which we haven't tested and which can change fast with the wavelength. The index rises by 0.1997 from 656 to 486 nm, for an Abbe number of 10.3, which doesn't count, since the crystal absorbs at or near those wavelengths.", "Sunlight (AM1.5G) offers 13.5 mA/cm² above the band gap of 2.05 eV, of which a film 500 nm thick on a mirror, with no reflection at its front, absorbs 11.6. With only the radiative loss of a perfect absorber with that gap, a film's efficiency would be 18.7%.", "Without the coupling, by the same functional and shift, absorption would reach 1 per μm at 2.37 eV, which is 0.05 eV above its band gap of 2.32 eV; the index at 589 nm would be 3.00; a film's efficiency would be 14.5%.", "The remaining notes are on the crystal's structure and ground state.", "The crystal's relaxation began in space group P3_1 with 6 atoms in the primitive cell, and ended within 0.03 Å of the higher symmetry of space group F-43m."]}, "run_times": {"this_property": ["r²SCAN single point, 2 runs (2 atoms): 2 s (9×9×9 k-mesh) and 4 s (6×6×6 k-mesh) on 4 vCPUs.", "r²SCAN single point with band energies, 2 runs (2 atoms, 6×6×6 k-mesh): 2 s (bands at 9 k-points) and 7 s (bands at 45 k-points) on 4 vCPUs.", "HSE06 single point with band energies (2 atoms, 6×6×6 k-mesh, bands at 3 k-points): 13 s on 16 vCPUs (AMD EPYC).", "r²SCAN+SOC single point with band energies (2 atoms, 6×6×6 k-mesh, with a search for the band edges): 12 s on 4 vCPUs (Intel Xeon).", "r²SCAN+SOC single point with independent-particle optics (2 atoms, 7×7×7 k-mesh, 28×28×28 k-mesh for the optics, 22 empty bands): 47 s on 16 vCPUs (AMD EPYC).", "r²SCAN single point with independent-particle optics, 2 runs (2 atoms, 7×7×7 k-mesh, 11 empty bands): 11 s and 50 s (28×28×28 k-mesh for the optics) on 4 vCPUs (Intel Xeon).", "Together these used 22 vCPU-minutes."]}}